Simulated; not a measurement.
{"formula": "CaYPd4In2", "space_group": "P-6m2", "property": "surface energy and work function", "of": {"face": "(0 0 0 1)", "terminations": ["Ca, with Pd at 1.56 Å beneath it as cut", "Pd, with In at 0.69 Å beneath it as cut"]}, "method": {"name": "r²SCAN on a slab", "program": "dft", "known_error": "In our r²SCAN tests, work functions were 0.2 eV too low on average and up to 0.7 (37 faces of 16 crystals), and five elements' mean surface energies within 21% of measurement; compounds' are untested."}, "notes": ["The surface stress is rough: in our test on one face of a metal, it went from 0.8 to 1.9 N/m with the mesh and the thickness.", "The cut breaks 22.0 Ca–Pd (3.03 to 3.07 Å), 16.5 Ca–In (3.47 Å) and 5.5 Pd–Pd (3.11 Å) bonds per nm², for the two new faces together.", "The slab's two sides differ, so its energy and stress are their means, and any pair of numbers is in the order of the terminations.", "The slab is bare and stoichiometric. A learned potential (PET-OMat) chose its cut and starting positions, from which r²SCAN relaxed it, with its middle held. A reconstruction may have been missed, and no other thickness was tried."], "values": {"mean_surface_energy_J_per_m2": 0.89, "work_function_eV": [2.55, 4.26], "mean_tensile_surface_stress_averaged_over_directions_N_per_m": 0.5, "outer_atoms_move_out_from_slab_middle_A": [{"Ca": -0.1}, {"Pd": -0.22}]}, "structure": {"cell": {"a": 4.587, "c": 8.969}, "sites": [["Ca", "1a", 0, 0, 0], ["Y", "1d", "1/3", "2/3", 0.5], ["Pd", "2g", 0, 0, 0.3377], ["Pd", "2h", "1/3", "2/3", 0.1735], ["In", "2i", "2/3", "1/3", 0.2503]], "relaxed_in": "r²SCAN", "starting_structure": "a calculated one from the Open Quantum Materials Database", "slab": {"atoms": 16, "thickness_A": 17.9, "surface_cell": {"a": 4.59, "b": 4.59, "gamma": 120.0}}}, "ground_state": {"method": "r²SCAN", "program": "dft", "energy_above_hull_meV_per_atom": 11, "magnetic_order": "none"}, "notes_on_the_results": {"notes": ["Another cut of this face gives 1.0 J/m²."]}, "run_times": {"this_property": ["The learned potential PET-OMat, first guess at the structure, which DFT may not use (8 atoms): 9 s on 4 vCPUs (AMD EPYC).", "The learned potential PET-OMat, screening and relaxations of candidate slabs, 3 runs (at most 112 atoms): from 74 s (1 face) to 4.2 min (13 faces) on 16 vCPUs (AMD EPYC), summing to 7.3 min.", "r²SCAN relaxation in a fixed cell, 6 runs (cell with vacuum): from 17 s (16 atoms, 64 k-points, 4 steps) to 3.4 min (48 atoms, 16 k-points, 6 steps) on 16 vCPUs (Intel Xeon), summing to 11 min.", "r²SCAN single point, 9 runs: from 29 s (16 atoms, 144 k-points, cell with vacuum) to 2.9 min (48 atoms, 36 k-points, cell with vacuum) on 16 vCPUs, summing to 15 min.", "r²SCAN single point, 3 runs (8 atoms): from 25 s (1,152 k-points) to 3.1 min (1,296 k-points) on 4 vCPUs (Intel Xeon), summing to 5.6 min.", "Together these used 9.4 vCPU-hours.", "These runs were for 6 cuts of its faces together."]}}